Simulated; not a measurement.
{"material": "amorphous Si₃₂Te₆₃Se₅", "family": "infrared chalcogenide glasses", "design": {"base": "Te", "second": "Se", "second_percent": 5, "third": "Si", "third_percent": 32, "fourth": null, "fourth_percent": 0}, "nominal_atomic_percent": {"Se": 5.0, "Si": 32.0, "Te": 63.0}, "method": "One cell of this glass, which learned potentials quenched from the melt and DFT then relaxed. One cell's values scatter about the glass's. The melts were cooled under a load, which was chosen to bring six trial glasses near their measured densities. So fast a quench leaves more disorder than a real glass has, and the composition may really crystallise or unmix. VASP then calculated the cells in r²SCAN+rVV10 at one k-point, without spin. A learned potential proposes how the ions follow a strain or a field, and directions in which it slides are pinned. That can leave one cell's modulus a fifth too high. The moduli are Voigt's averages, an upper bound. Neighbours are counted within 0.4 Å of the sum of their covalent radii but not across four-membered rings, and their means are over the atoms. The mean bond length averages each kind of bond's median. The formation energy is from the elements' crystals and molecules, with no correction. The electrons' responses are plain r²SCAN's. The spectrum is of independent electrons on a finer mesh, with the empty bands raised by HSE06's shift. Tauc's line is fitted where α is 100,000 to 400,000 per cm. The index is at 1550 nm, from that spectrum alone. The index leaves out the defects' absorption, below the Tauc gap or under 0.25 eV in r²SCAN. A nearly gapless cell's index can be a fifth from the others'.", "check_against_measurements": {"summary": "Against measurements on chalcogenide films and glasses, this method's mean error, and its root-mean-square error in a change, were: density 3% low and 4% (32 cases, and 1 with no value); Young's modulus 14% low and 20% (32 cases); index 7% high and 11% (18 cases); dielectric constant κ 4% high and 24% (8 cases, and 2 with no value); Tauc gap 22% low and 29% (27 cases). Over amorphous materials of all sorts, they were 1% high and 2% for 50 bond lengths, and 1% high and 13% for 53 coordination numbers. Between like materials the Tauc gap did no better than predicting no change. There were too few cases to judge dielectric constant κ. No formation energy or thermal conductivity was compared.", "properties": {"density": {"bar": "met", "least_change_taken_as_resolved": "10%"}, "Young's modulus": {"bar": "missed, with an error in a change of 20%, against a bar of 13% and 44% for predicting no change", "least_change_taken_as_resolved": "22%"}, "refractive index": {"bar": "missed, with an error in a change of 11%, against a bar of 3.5% and 22% for predicting no change", "least_change_taken_as_resolved": "13%"}, "mean bond length": {"bar": "missed, with an error in a change of 2.7% among films, against a bar of 2% and 22% for predicting no change", "least_change_taken_as_resolved": "4%"}, "mean coordination number": {"bar": "missed, with an error in a change of 13% (15% among films), against a bar of 10% and 69% for predicting no change", "least_change_taken_as_resolved": "17%"}}, "failed": {"Tauc gap, between like materials": "an error in a change of 29%, against a bar of 9% and 24% for predicting no change"}}, "atoms_in_the_cell": {"Se": 5, "Si": 32, "Te": 63}, "density_g_per_cm3": 4.396, "youngs_modulus_gpa": 18.898, "mean_coordination": 2.68, "mean_bond_length_angstrom": 2.541, "formation_energy_ev_per_atom": -0.008, "static_dielectric_constant": 15.235, "refractive_index": 3.084, "tauc_gap_ev": 0.931, "bulk_modulus_gpa": 13.476, "shear_modulus_gpa": 7.462, "electronic_dielectric_constant": 9.436, "hse06_gap_between_levels_at_gamma_ev": 0.977, "failures": [], "structure_from_the_learned_potential": {"cubic_cell_side_angstrom": 15.217, "positions_angstrom": {"Se": [[15.13, 11.955, 1.13], [4.7, 8.975, 2.037], [1.228, 7.114, 6.735], [2.988, 12.121, 13.941], [5.732, 3.399, 6.146]], "Si": [[8.81, 1.853, 2.83], [5.469, 6.925, 6.858], [4.706, 1.621, 14.171], [13.502, 11.527, 14.698], [9.432, 14.188, 5.155], [13.821, 4.403, 2.474], [8.885, 12.089, 6.059], [11.234, 9.054, 9.623], [13.593, 6.392, 10.189], [9.987, 9.963, 3.114], [2.611, 14.397, 14.064], [0.592, 13.679, 8.754], [2.569, 8.127, 5.18], [6.768, 4.404, 4.391], [10.011, 10.515, 0.854], [1.132, 5.602, 11.587], [10.843, 10.89, 6.588], [4.165, 4.921, 6.853], [1.857, 10.991, 0.399], [8.533, 1.144, 8.531], [1.915, 14.992, 5.699], [3.355, 7.716, 13.713], [4.239, 3.884, 13.433], [6.014, 9.976, 0.428], [10.729, 3.447, 0.084], [0.913, 2.002, 3.85], [7.404, 13.627, 9.59], [3.159, 10.676, 2.361], [6.214, 4.578, 9.706], [0.056, 13.155, 11.839], [7.467, 2.758, 1.165], [2.083, 5.2, 5.753]], "Te": [[10.297, 7.448, 3.043], [15.05, 14.992, 4.284], [8.271, 10.292, 11.54], [14.25, 6.548, 12.619], [0.214, 4.865, 9.362], [6.936, 6.87, 4.796], [12.267, 2.554, 9.332], [8.253, 8.72, 0.404], [12.456, 12.196, 7.986], [8.641, 4.818, 0.377], [3.056, 12.774, 5.976], [1.294, 9.873, 3.889], [3.281, 1.532, 4.535], [12.479, 7.366, 4.802], [2.096, 12.578, 10.472], [12.17, 9.452, 0.086], [9.181, 3.748, 4.425], [1.346, 8.586, 15.029], [3.332, 0.572, 0.817], [0.013, 3.569, 5.677], [10.394, 7.623, 11.442], [10.358, 0.67, 6.755], [8.427, 3.67, 8.748], [2.952, 7.298, 11.264], [10.024, 8.641, 7.384], [12.11, 10.799, 4.347], [0.619, 3.115, 1.614], [4.084, 0.11, 12.214], [13.685, 8.681, 9.093], [1.591, 0.64, 8.019], [9.391, 14.948, 10.437], [9.407, 12.781, 0.004], [12.59, 5.079, 0.388], [12.119, 13.606, 14.682], [10.941, 1.351, 1.563], [6.68, 7.006, 9.079], [10.303, 2.966, 12.879], [11.444, 13.561, 3.725], [7.561, 15.055, 3.672], [1.969, 3.363, 12.466], [7.359, 11.638, 7.987], [13.831, 14.371, 10.17], [4.07, 5.738, 15.157], [6.478, 12.514, 11.654], [10.682, 11.379, 10.489], [6.441, 4.298, 12.186], [6.188, 0.241, 8.334], [6.21, 12.422, 0.725], [4.37, 12.684, 3.304], [11.337, 5.289, 9.819], [12.674, 3.042, 4.209], [0.05, 12.095, 6.836], [3.052, 6.173, 3.626], [3.875, 3.887, 9.121], [14.483, 10.871, 12.5], [5.427, 3.541, 2.376], [7.85, 10.713, 4.21], [7.134, 1.054, 14.583], [0.189, 14.885, 13.673], [12.758, 2.071, 11.981], [4.419, 9.204, 6.499], [14.582, 6.75, 3.108], [5.234, 9.326, 13.306]]}}, "structure_relaxed_by_dft": {"cubic_cell_side_angstrom": 15.219, "positions_angstrom": {"Se": [[0.108, 12.043, 1.099], [4.848, 9.005, 1.989], [1.091, 7.236, 6.622], [3.077, 12.116, 13.805], [5.597, 3.475, 6.131]], "Si": [[8.751, 1.839, 2.998], [5.344, 6.925, 6.884], [4.7, 1.656, 14.177], [13.616, 11.623, 14.774], [9.486, 14.117, 5.232], [13.855, 4.381, 2.187], [8.865, 12.047, 6.163], [11.11, 9.068, 9.818], [13.421, 6.398, 10.439], [9.922, 10.029, 3.132], [2.632, 14.367, 13.976], [0.556, 13.652, 8.665], [2.538, 8.218, 5.118], [6.681, 4.474, 4.411], [10.086, 10.683, 0.903], [1.155, 5.705, 11.626], [10.774, 10.807, 6.755], [4.0, 4.937, 6.855], [2.005, 11.027, 0.315], [8.52, 1.225, 8.39], [1.963, 14.897, 5.586], [3.453, 7.747, 13.663], [4.284, 3.891, 13.409], [6.144, 10.021, 0.368], [10.762, 3.211, 0.039], [1.013, 2.027, 3.81], [7.316, 13.697, 9.505], [3.301, 10.724, 2.28], [6.125, 4.513, 9.65], [0.01, 13.2, 11.791], [7.527, 2.756, 1.23], [1.96, 5.314, 5.707]], "Te": [[10.097, 7.517, 2.793], [15.065, 15.035, 4.198], [8.155, 10.432, 11.541], [14.406, 6.843, 12.739], [0.062, 4.955, 9.49], [6.905, 6.917, 4.876], [12.136, 2.596, 9.497], [8.421, 8.833, 0.222], [12.411, 12.186, 8.109], [8.83, 4.746, 0.44], [3.159, 12.738, 5.861], [1.351, 9.93, 3.725], [3.363, 1.415, 4.425], [12.197, 7.233, 4.702], [2.044, 12.578, 10.419], [12.312, 9.607, 0.349], [9.056, 3.735, 4.588], [1.478, 8.601, 15.016], [3.343, 0.493, 0.762], [0.085, 3.558, 5.658], [10.319, 7.774, 11.765], [10.43, 0.726, 6.664], [8.37, 3.738, 8.665], [3.054, 7.293, 11.225], [9.888, 8.595, 7.578], [12.048, 10.609, 4.491], [0.803, 3.198, 1.574], [4.086, 0.211, 12.164], [13.531, 8.629, 9.225], [1.641, 0.566, 7.903], [9.375, 14.975, 10.248], [9.595, 12.927, 15.125], [12.829, 4.586, 15.077], [12.317, 13.765, 14.822], [11.105, 1.461, 1.985], [6.531, 6.978, 9.122], [10.301, 1.771, 13.234], [11.5, 13.393, 3.855], [7.638, 14.917, 3.668], [1.966, 3.449, 12.502], [7.202, 11.662, 7.985], [13.869, 14.496, 10.095], [4.196, 5.776, 15.097], [6.487, 12.726, 11.687], [10.653, 11.452, 10.572], [6.47, 3.944, 12.059], [6.183, 0.307, 8.148], [6.319, 12.446, 0.656], [4.491, 12.716, 3.289], [11.168, 5.252, 10.393], [12.653, 2.98, 3.935], [15.077, 12.083, 6.796], [2.999, 6.209, 3.591], [3.758, 3.843, 9.095], [14.425, 10.927, 12.511], [5.453, 3.583, 2.332], [7.806, 10.685, 4.325], [7.113, 1.006, 14.705], [0.21, 14.923, 13.65], [12.828, 1.975, 12.075], [4.346, 9.24, 6.55], [14.34, 6.741, 2.996], [5.332, 9.351, 13.255]]}}, "run_times": ["melt and quench on a learned NEP in LAMMPS, and an anneal on PET-MAD-S 1.6, 6 runs (100 atoms): 606 to 1,341 s each on 4 vCPUs (AMD EPYC, Intel Xeon).", "r²SCAN+rVV10 relaxation in VASP, 6 runs (100 atoms): 476 to 884 s each on 16 vCPUs (AMD EPYC, Intel Xeon).", "r²SCAN response to a field in VASP, 4 runs (100 atoms): 931 to 3,023 s each on 16 vCPUs (AMD EPYC, Intel Xeon).", "r²SCAN+rVV10 force constants in VASP, 4 runs (100 atoms): 528 to 917 s each on 16 vCPUs (Intel Xeon).", "r²SCAN+rVV10 elastic constants in VASP, 6 runs (100 atoms): 846 to 1,518 s each on 16 vCPUs (AMD EPYC, Intel Xeon).", "HSE06 levels in VASP, 4 runs (100 atoms): 139 to 203 s each on 16 vCPUs (AMD EPYC, Intel Xeon).", "r²SCAN optical spectrum in VASP, 4 runs (100 atoms): 429 to 609 s each on 16 vCPUs (AMD EPYC, Intel Xeon)."]}